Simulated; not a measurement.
{"title": "Infrared bands before and after a step. Ge₂H₆(g) → GeH₃* + GeH₃*, at the two atoms of one dimer (bare Si and bare Si) on otherwise H-covered Si(001)-2×1", "sort": "dissociative adsorption", "process": "epitaxy on Si from the vapour, or its doping, pretreatment or contamination", "equation": "Ge₂H₆(g) → GeH₃* + GeH₃*", "surface": "H-covered Si(001)-2×1: rows of dimers, eight to a cell. Each dangling bond bears H, except at the reacting site. The site is the two atoms of one dimer (Si and Si), which are bare. What it costs to uncover a site isn't counted. In the equation, * marks a group on the surface.", "molecules": ["digermane"], "series": [{"series": "dissociative adsorption, as the reaction changes (crystal: Si; face: (001)-2×1; cover of the other sites: H; at the two atoms of one dimer (bare Si and bare Si))", "what_changes": "the reaction", "here": "Ge₂H₆(g) → GeH₃* + GeH₃*"}, {"series": "dissociative adsorption, as the crystal changes (reaction: Ge₂H₆(g) → GeH₃* + GeH₃*; face: (001)-2×1; cover of the other sites: H; site: the two atoms of one dimer)", "what_changes": "the crystal", "here": "Si, at the two atoms of one dimer (bare Si and bare Si)"}, {"series": "dissociative adsorption, as the crystal changes (reaction: Ge₂H₆(g) → GeH₃* + GeH₃*; face: (001)-2×1; cover of the other sites: H; strain: that of growth on Si; at the two atoms of one dimer (bare Si and bare Si))", "what_changes": "the crystal", "here": "Si"}, {"series": "dissociative adsorption, as the face changes (reaction: Ge₂H₆(g) → GeH₃* + GeH₃*; crystal: Si; cover of the other sites: H)", "what_changes": "the face", "here": "(001)-2×1, at the two atoms of one dimer (bare Si and bare Si)"}, {"series": "dissociative adsorption, as the cover of the other sites changes (reaction: Ge₂H₆(g) → GeH₃* + GeH₃*; crystal: Si; face: (001)-2×1; at the two atoms of one dimer (bare Si and bare Si))", "what_changes": "the cover of the other sites", "here": "H"}, {"series": "dissociative adsorption, as the site changes (reaction: Ge₂H₆(g) → GeH₃* + GeH₃*; crystal: Si; face: (001)-2×1; cover of the other sites: H)", "what_changes": "the site", "here": "at the two atoms of one dimer (bare Si and bare Si)"}, {"series": "dissociative adsorption, as the site's atoms change (reaction: Ge₂H₆(g) → GeH₃* + GeH₃*; crystal: Si; face: (001)-2×1; cover of the other sites: H; site: the two atoms of one dimer)", "what_changes": "the site's atoms", "here": "at the two atoms of one dimer (bare Si and bare Si)"}, {"series": "dissociative adsorption, as a guest atom changes (reaction: Ge₂H₆(g) → GeH₃* + GeH₃*; crystal: Si; face: (001)-2×1; cover of the other sites: H; at the two atoms of one dimer (bare Si and bare Si))", "what_changes": "a guest atom", "here": "none"}], "method": {"structures": "The slab has 7 atomic layers, and was built at the bulk's r²SCAN+rVV10 lattice constants. Its lowest two layers are held, as is the underside's ending of H. The top's reconstruction and cover were chosen, and weren't tested against others. A learned potential (or in a few steps a rule) proposed the step's product, and r²SCAN+rVV10 in our DFT code relaxed it and the surface before the step. Lower forms may exist. The periodic cell is 15.37 by 15.37 Å at 90°, with about 10 Å of vacuum along z. For this record each method relaxed all but the 64 held atoms again, in that same cell, by our quasi-Newton optimiser on VASP's forces, to 0.015 eV/Å unless a doubt says otherwise.", "dft": "Plane-wave PAW DFT in VASP 6.6.1, with a cutoff of 520 eV, the single k-point (0.25, 0.25), Gaussian smearing of 0.02 eV, a dipole correction, and no spin unless a note says so. A value is r²SCAN+rVV10's unless it names another method.", "vibrations": "Each method's force constants are from central differences of its forces, at ±0.03 Å, or ±0.015 Å for an H on C, N, O, F or another H. Only the atoms whose positions are listed move: the added and the reacting groups, some other groups whose bond to H the step stretches, shortens or turns, and some of the atoms that hold them. The others are held in place, and atoms that a translation of the slab relates share their constants.", "bands": "A band gathers nearby modes with one assignment, and gives their summed intensity and their mean wavenumber, weighted by the intensities of r²SCAN+rVV10's modes. Another method's modes, and those with every moving H replaced by D, are matched by overlap, and left out where that is poor. Modes under 300 cm⁻¹ aren't given, nor the slab's own, nor most that are dark because like groups move out of phase. A band's coupling is the kinetic energy that the held neighbours would have as free masses, as a share of its own. It's stated from 4%, where the band is less sure, and the band is left out from 8%, or from 30% for a ligand's own motion. Some that are given still lie among the slab's own phonons, and would mix with them.", "assignments": "Our code makes the assignments, by each bond's share of the potential energy and the bends' kinetic energies. Shares are rough for bends, and for bonds in a ring or a bridge, so a name with a share under half is unsure too. “On” lists a group's bonded neighbours, and a dash says nothing of a bond's order. Symmetric and antisymmetric compare a bridge's bonds to like atoms, and otherwise the like bonds of the atom that is named first. A force constant is the Cartesian one between the bond's two atoms, along the bond, and not a valence one.", "intensities": "An intensity is the usual double-harmonic one, per mole of cells, for only the named directions of the field. The normal one is from the slope of the whole cell's dipole, so it includes the slab's screening, and is that for a field in the vacuum. That slope is found from the forces in fields of ±0.1 V/Å. The in-plane one sums both directions, from PBEsol's Born charges by perturbation theory, with no dipole correction. These are rough on so few k-points, and what their sum misses zero by is taken off the slab's own heavy atoms. ", "anharmonicity": "“With anharmonicity” is an estimate for stretches of H, which takes each bond as a Morse oscillator whose exponent is from DFT's forces at ±0.06 Å, with one exponent for all of a carbon's H. It's rough for hydrogen-bonded groups."}, "known_errors": ["Against 31 measured bands of groups on semiconductors, r²SCAN+rVV10's wavenumbers (with anharmonicity for stretches of H, and otherwise harmonic) are a median 0.6% off, or 12 cm⁻¹, with 12 too high. 30 are within 6%, and the worst is 7% off. Of 23 differences of 20 cm⁻¹ or more between like bands, 23 have the right sign, and their median error is 30%. That passed our marks, which were a median of 2.5%, nine in ten within 6%, four signs in five, and differences to 50%.", "Intensities weren't checked on surfaces. In 21 measured bands of 8 small gases, r²SCAN+rVV10's are a median 18% off, and lie between 0.7 and 1.6 times the measured ones, which are themselves unsure by 10 to 20%.", "On 10 structures, letting one more shell of atoms move moved the bands above 1200 cm⁻¹ by a median of under 0.1% (at most 0.9%), and moved or split the lower ones by a median 0.7% (at most 7.4%). The former's intensities of over 10 km/mol changed by a median of under 1% (at most 87%).", "On 10 structures, a cutoff of 800 eV with finer grids (or on a metal a finer k-mesh and semicore shells) moved the bands above 1200 cm⁻¹ by a median 0.4% (at most 0.9%), and moved or split the lower ones by a median 0.2% (at most 2.1%). The former's intensities of over 10 km/mol changed by a median 3% (at most 25%).", "Wavenumbers are unscaled, and are for this one structure at rest, with its periodic images moving in phase. Overtones, Fermi resonances, line widths, temperature, other conformers and sites, and coupling to groups that are held are all left out."], "after_the_step": {"moving_atoms": "Ge₂Si₂H₆", "modes_given": "18 of 30", "bands": [{"assignment": "antisymmetric Ge–H stretch of GeH₃ on Si", "at": "Ge159 Ge160", "modes": 4, "harmonic_per_cm": {"r²SCAN+rVV10": 2138, "rev-vdW-DF2": 2063, "PBEsol": 2081}, "range_per_cm": [2135, 2142], "with_anharmonicity_per_cm": 2061, "harmonic_with_D_per_cm": 1524, "normal_intensity_km_per_mol": {"r²SCAN+rVV10": 18, "rev-vdW-DF2": 15, "PBEsol": 20}, "in_plane_intensity_km_per_mol": {"PBEsol": 540}, "bond_Å": {"r²SCAN+rVV10": 1.53, "rev-vdW-DF2": 1.542, "PBEsol": 1.537}, "force_constant_eV_per_Å2": 15.6}, {"assignment": "symmetric Ge–H stretch of GeH₃ on Si", "at": "Ge159 Ge160", "modes": 2, "harmonic_per_cm": {"r²SCAN+rVV10": 2120, "rev-vdW-DF2": 2039, "PBEsol": 2057}, "with_anharmonicity_per_cm": 2042, "harmonic_with_D_per_cm": 1502, "normal_intensity_km_per_mol": {"r²SCAN+rVV10": 59, "rev-vdW-DF2": 57, "PBEsol": 44}, "in_plane_intensity_km_per_mol": {"PBEsol": 100}, "bond_Å": {"r²SCAN+rVV10": 1.53, "rev-vdW-DF2": 1.542, "PBEsol": 1.537}, "force_constant_eV_per_Å2": 15.6}, {"assignment": "antisymmetric deformation of GeH₃ on Si", "at": "Ge159 Ge160", "modes": 4, "harmonic_per_cm": {"r²SCAN+rVV10": 878, "rev-vdW-DF2": 847, "PBEsol": 842}, "range_per_cm": [875, 880], "harmonic_with_D_per_cm": 624, "normal_intensity_km_per_mol": {"r²SCAN+rVV10": 3.3, "rev-vdW-DF2": 3.0, "PBEsol": 2.2}, "in_plane_intensity_km_per_mol": {"PBEsol": 220}}, {"assignment": "umbrella of GeH₃ on Si", "at": "Ge159 Ge160", "modes": 2, "harmonic_per_cm": {"r²SCAN+rVV10": 772, "rev-vdW-DF2": 746, "PBEsol": 734}, "range_per_cm": [765, 781], "by_field_per_cm": {"normal": 781, "in_plane": 765}, "harmonic_with_D_per_cm": 554, "normal_intensity_km_per_mol": {"r²SCAN+rVV10": 150, "rev-vdW-DF2": 150, "PBEsol": 130}, "in_plane_intensity_km_per_mol": {"PBEsol": 240}}, {"assignment": "rock of GeH₃ on Si", "at": "Ge159 Ge160", "share_percent": 66, "mixed_with": "motion of the slab's own bonds (30%)", "modes": 4, "harmonic_per_cm": {"r²SCAN+rVV10": 471, "rev-vdW-DF2": 455, "PBEsol": 451}, "range_per_cm": [461, 483], "normal_intensity_km_per_mol": {"r²SCAN+rVV10": 0.9, "rev-vdW-DF2": 0.9, "PBEsol": 0.7}, "in_plane_intensity_km_per_mol": {"PBEsol": 24}}, {"assignment": "Si–Ge stretch of GeH₃ on Si", "at": "Ge159 Ge160", "share_percent": 56, "mixed_with": "motion of the slab's own bonds (40%)", "coupling_percent": 5, "modes": 2, "harmonic_per_cm": {"r²SCAN+rVV10": 414, "rev-vdW-DF2": 400, "PBEsol": 402}, "normal_intensity_km_per_mol": {"r²SCAN+rVV10": 0.0, "rev-vdW-DF2": 0.0, "PBEsol": 0.0}, "in_plane_intensity_km_per_mol": {"PBEsol": 4.7}, "bond_Å": {"r²SCAN+rVV10": 2.372, "rev-vdW-DF2": 2.39, "PBEsol": 2.376}, "force_constant_eV_per_Å2": 8.6}], "agreement": "rev-vdW-DF2's wavenumbers lie a mean 3.5% below r²SCAN+rVV10's, and it agrees on the order of 2 of 2 pairs of bands 20 to 200 cm⁻¹ apart. PBEsol's wavenumbers lie a mean 3.6% below r²SCAN+rVV10's, and it agrees on the order of 2 of 2 pairs of bands 20 to 200 cm⁻¹ apart.", "positions_Å": "Si11 8.40 7.69 13.72; Si12 10.81 7.68 13.72; Ge159 11.68 7.62 15.93; Ge160 7.54 7.75 15.93; H161 8.27 8.80 16.76; H162 6.05 8.11 15.90; H163 7.69 6.40 16.63; H164 13.16 7.23 15.90; H165 11.54 8.97 16.63; H166 10.93 6.57 16.76"}, "difference_spectrum": {"about": "r²SCAN+rVV10's harmonic spectrum of the moving groups alone, after the step less before, for a field along the normal, with Gaussian lines 20 cm⁻¹ wide at half height. These are its largest peaks above 950 cm⁻¹ that come from the bands given, each as the km/mol of one line of the same height. A band that only shifts makes a loss beside a gain, though one of the two can be too low or too weak to be listed. Gases aren't included. Nor are any groups that were held, whose intensities can change by as much or more, as an adsorbate screens or turns them.", "peaks": [{"per_cm": 2121, "gain": 60, "mostly": "symmetric Ge–H stretch of GeH₃ on Si"}]}, "notes": ["No bands were calculated before the step, where the reacting site has only bare atoms."], "run_times": ["r²SCAN+rVV10 relaxation in VASP, after a rough warm-up in PBEsol (166 atoms): 1,702 s on 32 vCPUs (Intel Xeon).", "r²SCAN+rVV10 force constants and dipole derivatives by finite differences in VASP, after a rough warm-up in PBEsol, 3 runs (166 atoms): 7,810 to 16,071 s each on 32 vCPUs (AMD EPYC).", "r²SCAN+rVV10 forces in two fields along the normal in VASP, after a rough warm-up in PBEsol (166 atoms): 1,876 s on 32 vCPUs (AMD EPYC).", "rev-vdW-DF2 relaxation in VASP, after a rough warm-up in PBEsol (166 atoms): 1,640 s on 16 vCPUs (AMD EPYC).", "rev-vdW-DF2 force constants and dipole derivatives by finite differences in VASP, after a rough warm-up in PBEsol, 2 runs (166 atoms): 9,409 to 15,016 s each on 16 vCPUs (AMD EPYC).", "rev-vdW-DF2 forces in two fields along the normal in VASP, after a rough warm-up in PBEsol (166 atoms): 1,546 s on 16 vCPUs (AMD EPYC).", "PBEsol relaxation in VASP, after a rough warm-up in PBEsol (166 atoms): 689 s on 16 vCPUs (AMD EPYC).", "PBEsol force constants and dipole derivatives by finite differences in VASP, after a rough warm-up in PBEsol, 2 runs (166 atoms): 6,384 to 7,888 s each on 16 vCPUs (AMD EPYC).", "PBEsol Born charges by perturbation theory in VASP, after a rough warm-up in PBEsol (166 atoms): 3,548 s on 16 vCPUs (AMD EPYC).", "PBEsol forces in two fields along the normal in VASP, after a rough warm-up in PBEsol (166 atoms): 860 s on 16 vCPUs (AMD EPYC)."]}